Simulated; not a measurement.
{"formula": "MgNi3C", "space_group": "Pm-3m", "property": "relaxed structure and ground state", "method": {"name": "r²SCAN0", "program": "dft", "in_general": "The crystal is relaxed with density functional theory in a plane-wave PAW code, using r²SCAN0, a hybrid of r²SCAN with a quarter of exact exchange, with spin. DFT starts from a learned potential's guess (PET-MAD or PET-OMat) where that lies near the starting structure, and from the starting structure too where the guess goes far. A few collinear magnetic orders are tried wherever a moment survives, and the relaxation keeps the starting symmetry unless such an order lowers it. All this is at 0 K, for perfectly ordered crystals, without zero-point energy, spin–orbit coupling, a Hubbard U or long-range dispersion forces. Here r²SCAN relaxes each crystal first and searches its magnetic orders. r²SCAN0 then relaxes it again on a coarser k-mesh, and its energy is corrected to the usual mesh by the change that r²SCAN shows between the two. In HSE06, where we tested it, that leaves an error of about 2 meV per atom in an insulator, and up to 20 in a metal. Where both functionals give a crystal no moments and a gap of over 0.15 eV, and r²SCAN shows that the coarser mesh displaces its structure, that is corrected in the same way.", "caveats": ["Elemental Ni's magnetic order and energy are in doubt, since its d orbitals have several states. In our tests in HSE06, a ferromagnet of lower symmetry lay 0.05 eV per atom below the cubic one that was compared."]}, "notes": ["r²SCAN0 began from r²SCAN's result, and ran on a coarser k-mesh. Its energy is corrected to the usual mesh by the change that r²SCAN shows between the two, which in a metal leaves it uncertain by 5 to 20 meV per atom.", "Elemental Ni's magnetic order and energy are in doubt, since its d orbitals have several states. In our tests in HSE06, a ferromagnet of lower symmetry lay 0.05 eV per atom below the cubic one that was compared."], "structure": {"cell": {"a": 3.753}, "sites": [["Mg", "1a", 0, 0, 0], ["Ni", "3c", 0, 0.5, 0.5], ["C", "1b", 0.5, 0.5, 0.5]], "relaxed_in": "r²SCAN0", "starting_structure": "a calculated one from the Materials Project", "before_relaxation": {"space_group": "Pm-3m", "cell": {"a": 3.784}, "sites": [["Mg", "1a", 0, 0, 0], ["Ni", "3c", 0, 0.5, 0.5], ["C", "1b", 0.5, 0.5, 0.5]]}}, "values": {"volume_Å3_per_atom": 10.57, "density_g_per_cm3": 6.67, "formation_energy_eV_per_atom": 0.003, "band_gap_eV": 0.0, "magnetic_order": "ferromagnetic", "net_spin_moment_μB_per_formula_unit": 0.88, "largest_atomic_spin_moment_μB": 0.27}, "notes_on_the_results": {"notes": ["Relaxed MgNi₃C: space group Pm-3m, 5 atoms in the primitive cell, 10.57 Å³ per atom, 6.67 g/cm³", "Neighbours: Mg has 12 Ni at 2.65 Å [cuboctahedron]. Ni has 2 C at 1.88 Å (180° apart), 4 Mg at 2.65 Å and 8 Ni at 2.65 Å. C has 6 Ni at 1.88 Å [CNi₆ octahedron]. The shortest Mg–Mg distance is 3.75 Å.", "Formation energy: 0.003 eV per atom, from hcp Mg (space group P6_3/mmc), fcc Ni (space group Fm-3m, antiferromagnetic in the lowest state that our search found in r²SCAN0, unlike the real metal) and graphite (space group P6_3/mmc).", "Magnetism: ferromagnetic, with a net moment of 0.88 μB per formula unit (μ₀M = 0.195 T). The moments within atomic spheres, whose radii are about 0.4 of each atom's shortest bond and so grow with it, are Ni 0.27, C 0.10 μB. This order is the lowest that a search in r²SCAN found from seven collinear starts. In r²SCAN itself, the best order with opposed spins lies 1.3 meV per Ni above parallel spins.", "r²SCAN had relaxed the crystal to 10.83 Å³ per atom.", "Band gap (r²SCAN0): none, so it is a metal."]}, "run_times": {"this_calculation": ["r²SCAN single point, 15 runs: from 4 s (5 atoms, 1,458 k-points) to 38 s (10 atoms, 432 k-points, spin-polarised, light settings) on 4 vCPUs, summing to 3.0 min.", "r²SCAN relaxation (5 atoms, 686 k-points, spin-polarised, 5 steps): 7 s on 4 vCPUs (AMD EPYC).", "r²SCAN0 single point, 2 runs (5 atoms, 256 k-points): 27 s and 34 s (spin-polarised) on 16 vCPUs.", "r²SCAN0 relaxation (5 atoms, 256 k-points, spin-polarised, 4 steps): 88 s on 16 vCPUs (AMD EPYC).", "Together these used 52 vCPU-minutes."]}}